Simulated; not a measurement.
{"formula": "KLaFeAmO6", "space_group": "F-43m", "property": "relaxed structure and formation energy", "method": {"name": "r²SCAN+U (U = 2.5 eV on Fe)", "program": "dft", "known_error": "On oxides and halides with a U in our tests, it missed measured formation enthalpies by 0.03 eV per atom and volumes by 1% on average."}, "notes": ["DFT took every step of the relaxation. No distortion of lower symmetry was looked for, except any that an order of spins or orbitals brings, so the crystal may be unstable against one.", "The values with spin–orbit coupling rest on a further run, with no atom moved and the spins started along c. All the others leave it out. With Pa to Cm we haven't tested the coupling's effect on the formation energy against measurement, and it can differ much between functionals and between programs.", "The hull is built from a list of measured and predicted phases of these elements, in the same method. Most of those were relaxed by a learned potential and then loosely by DFT, which in a few left the potential's cell as it was.", "The energies of the metals with a U, and of O₂, F₂ and Cl₂, each have a shift that is fitted to measured formation enthalpies.", "The density takes Am's mass number as 243.", "Our list of phases has no other structure of this formula, so none was compared.", "Nearly all the compounds of Am from which the hull is built are copies of like elements' compounds, so a missing competing phase is likelier than usual.", "A partly filled 5f shell has several states in r²SCAN, and a calculation can end in one that is up to 0.1 eV per atom above the lowest, with another gap and another ranking of the magnetic orders. In our tests against measurement, r²SCAN bound trivalent americium too weakly, by about 0.8 eV for each Am atom, and tetravalent by 0.4. So it can make americium divalent where it really isn't.", "The moments on americium are the spins alone, without the orbital moment. In trivalent americium, the usual kind, the orbital moment cancels the spin, so americium may really have no moment.", "Americium has no stable isotope, so this crystal is radioactive.", "r²SCAN+U can choose the wrong magnetic order, or give one to a crystal that really has none."], "values": {"formation_energy_eV_per_atom": -2.555, "energy_above_hull_meV_per_atom": 127, "band_gap_eV": 0.96, "gap_is_direct": true, "least_direct_gap_eV": 0.96, "density_g_per_cm3": 7.04, "volume_Å3_per_atom": 13.51, "magnetic_order": "ferromagnetic", "kind_of_order_is_decided_in_this_method": true, "net_moment_μB_per_formula_unit": 9.0, "formation_energy_with_spin_orbit_eV_per_atom": -2.615, "band_gap_with_spin_orbit_eV": 0.96, "dimensions_of_bonding": 3, "is_polar": false, "nearest_neighbours_Å": {"Fe–O": 1.97, "Am–O": 2.1, "K–O": 2.88, "La–O": 2.88}, "neighbours": {"K": "12 O at 2.88 Å [KO₁₂ cuboctahedron]", "La": "12 O at 2.88 Å [LaO₁₂ cuboctahedron]", "Fe": "6 O at 1.97 Å [FeO₆ octahedron]", "Am": "6 O at 2.10 Å [AmO₆ octahedron]", "O": "1 Fe at 1.97 Å, 1 Am at 2.10 Å, 2 K at 2.88 Å and 2 La at 2.88 Å"}, "shortest_distances_of_other_pairs_Å": {"K–Fe": 3.53, "K–Am": 3.53, "La–Fe": 3.53, "La–Am": 3.53}, "lowest_mixture_of_other_formulas": [{"formula": "LaFeO3", "space_group": "Pnma", "share_of_atoms": 0.5, "formation_energy_eV_per_atom": -2.848, "structure_is_from": "the Materials Project"}, {"formula": "K2AmO4", "space_group": "Pbam", "share_of_atoms": 0.35, "formation_energy_eV_per_atom": -2.228, "structure_is_by_analogy": true}, {"formula": "AmO2", "space_group": "Fm-3m", "share_of_atoms": 0.15, "formation_energy_eV_per_atom": -3.191}], "energy_above_that_mixture_meV_per_atom": 127}, "structure": {"cell": {"a": 8.144}, "sites": [["K", "4a", 0, 0, 0], ["La", "4b", 0.5, 0.5, 0.5], ["Fe", "4c", 0.25, 0.25, 0.25], ["Am", "4d", 0.75, 0.75, 0.75], ["O", "24g", 0.0081, 0.25, 0.25]], "relaxed_in": "r²SCAN+U (U = 2.5 eV on Fe)", "before_relaxation": {"source": "a guess, made by putting other elements into another crystal's structure, with its cell estimated from like compounds, by learned potentials and a fit to DFT's volumes", "space_group": "F-43m", "cell": {"a": 8.119}, "sites": [["K", "4a", 0, 0, 0], ["La", "4b", 0.5, 0.5, 0.5], ["Fe", "4c", 0.25, 0.25, 0.25], ["Am", "4d", 0.75, 0.75, 0.75], ["O", "24g", 0.0221, 0.25, 0.25]]}}, "notes_on_the_results": {"notes": ["Through its 12 O, La shares faces with 4 Fe and 4 Am, and corners with 12 La. Through its 6 O, Fe shares faces with 4 La, and corners with 6 Am. Through its 6 O, Am shares faces with 4 La, and corners with 6 Fe. That count leaves out K.", "The formation energy is relative to bcc K, double hcp La, Fe's fitted energy, distorted double hcp Am (antiferromagnetic in r²SCAN, unlike the real metal) and O₂'s fitted energy.", "The relaxed crystal is itself among the listed phases, one built by analogy with a form of KLaSmFeO₆.", "Occupations of the d shells' natural orbitals, out of 1 for each spin, with U = 2.5 eV on Fe: Fe, majority 1.00 × 3, 0.96 × 2 and minority 0.28 × 2, 0.10 × 3.", "The band gap is direct, at L. Both edges of the gap belong to the majority spin. r²SCAN puts the filled 5f levels of americium too high and the empty ones too low, so the real gap may be much wider than r²SCAN's, as it was by 1.5 to 2 eV in our tests of three dioxides."]}, "run_times": {"relaxation_and_ground_state": ["r²SCAN+U single point, 16 runs (spin-polarised): from 15 s (10 atoms, 4×4×4 k-mesh, light settings) to 57 s (40 atoms, 16 k-points, light settings) on 4 vCPUs (Intel Xeon), summing to 6.5 min.", "r²SCAN+U single point, 3 runs (spin-polarised): from 8 s (20 atoms, 32 k-points, light settings) to 1.9 min (40 atoms, 100 k-points) on 16 vCPUs, summing to 2.5 min.", "r²SCAN+U search for the lowest filling of the orbitals (10 atoms, 16 k-points, spin-polarised, light settings): 25 s on 4 vCPUs (Intel Xeon).", "r²SCAN+U relaxation (10 atoms, 5×5×5 k-mesh, spin-polarised, 7 steps): 62 s on 4 vCPUs (Intel Xeon).", "r²SCAN+U relaxation, 2 runs (spin-polarised, 6 steps): 74 s (20 atoms, 36 k-points) and 81 s (40 atoms, 16 k-points) on 16 vCPUs.", "r²SCAN+U single point with band energies, 4 runs (10 atoms, spin-polarised): from 20 s (4×4×4 k-mesh, bands at 11 k-points) to 51 s (7×7×7 k-mesh, bands at 34 k-points) on 4 vCPUs (Intel Xeon), summing to 2.3 min.", "r²SCAN+U+SOC single point with band energies (10 atoms, 4×4×4 k-mesh, bands at 11 k-points): 83 s on 4 vCPUs (Intel Xeon).", "Together these used 2.1 vCPU-hours."]}}